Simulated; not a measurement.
{"formula": "CaSn(SO4)3", "space_group": "R3c", "property": "orbital make-up of the electronic states", "method": {"name": "r²SCAN, with Löwdin's projections of the states", "program": "our DFT code", "known_error": "In our tests on 61 crystals, our DFT code and VASP agreed within 0.05 eV on a centre and 1 point on a share nine times in ten, but another choice of orbitals often changes a share by 10 to 60% of itself, and typically moves a centre by 0.1 eV, or by 0.3 for an early metal's d and 0.7 for a metal's p."}, "notes": ["Our DFT code projects the states on free atoms' orbitals, made orthogonal by Löwdin's method, and our own script averages over energy, so counts and shares are approximate.", "A shell's centre is the mean energy of the middle 80% of its filled states, over all its element's atoms, and its marks are the means around their 10% and 90% points. Its count includes its share of the bonds, so a formally empty shell has one too.", "What a shell has below the lowest energy that is counted, as in the 2s bands of N, O and F, is left out, so its count can be short.", "Energies are from the valence-band top, and states are counted down to −12 eV, or −17 for Sn 5s. A shell may have gaps between its marks, so its centre is a mean and needn't be a level. Weight in a distant band can pull a mark far out, and the centre too.", "The shares of the highest filled and the lowest empty state are means over any states that are degenerate with them. Those within 0.3 eV can differ, since a flatter band nearby can outweigh that state.", "The rest of the states lies in shells that aren't named, such as most elements' outer s, or in no orbital, as between the atoms. Most metals' empty p shells aren't projected on, so their neighbours' counts and shares take in part of that weight.", "The empty d shell of Ca is projected on for the shares, and not for the counts.", "The d shell of Ca is wide enough to take in part of the neighbours' states, so its weight in the filled states can be too high.", "These states are calculated without spin–orbit coupling, which would split Sn 5p.", "The remaining notes are on the crystal's structure and ground state.", "The gap in r²SCAN is typically 20 to 30% too narrow, by our tests."], "caution": "The crystal's structure or ground state is in some doubt; see the notes after the results.", "values": {"filled_shells": {"Sn 5s": {"electrons_per_atom": 0.6, "centre_eV": -9.1, "lower_mark_eV": -11.1, "upper_mark_eV": -3.5}, "Sn 5p": {"electrons_per_atom": 1.0, "centre_eV": -6.82, "lower_mark_eV": -9.8, "upper_mark_eV": -2.9}, "S 3p": {"electrons_per_atom": 1.2, "centre_eV": -6.06, "lower_mark_eV": -7.9, "upper_mark_eV": -3.1}, "O 2p": {"electrons_per_atom": 4.9, "centre_eV": -2.83, "lower_mark_eV": -7.1, "upper_mark_eV": -0.3}}, "shares_within_0.3_eV_of_the_valence_band_top_percent": {"O 2p": 98, "the rest": 1}, "shares_within_0.3_eV_of_the_conduction_band_bottom_percent": {"Sn 5s": 50, "O 2p": 13, "S 3p": 7, "the rest": 30}, "shares_of_the_highest_filled_state_percent": {"O 2p": 98, "the rest": 1}, "shares_of_the_lowest_empty_state_percent": {"Sn 5s": 51, "O 2p": 11, "S 3p": 7, "the rest": 31}}, "structure": {"cell": {"a": 8.771, "c": 23.347}, "sites": [["Ca", "6a", 0, 0, -0.0019], ["Sn", "6a", 0, 0, 0.2083], ["S", "18b", 0.0803, 0.3644, 0.2786], ["O", "18b", 0.101, 0.2096, 0.2628], ["O", "18b", 0.0703, 0.4294, 0.6322], ["O", "18b", 0.1308, 0.4866, 0.2315], ["O", "18b", 0.2111, 0.4408, 0.3277]], "relaxed_in": "r²SCAN", "starting_structure": "a calculated one from the Materials Project"}, "ground_state": {"method": "r²SCAN", "program": "our DFT code", "energy_above_hull_meV_per_atom": 0, "magnetic_order": "none"}, "notes_on_the_results": {"notes": ["The remaining notes are on the crystal's structure and ground state.", "The crystal's relaxation moved far from the starting structure."]}, "run_times": {"this_property": ["Our DFT code, r²SCAN single point with density of states, 2 runs (34 atoms, 4×4×4 k-mesh, 8×8×8 k-mesh for the density of states): 76 to 81 s each on 16 vCPUs (AMD EPYC).", "Of these, the runs added for the analysis of the shells (methods run: r²SCAN) used 22 vCPU-minutes.", "Of these, the runs added for the analysis of the band edges (methods run: r²SCAN) used 20 vCPU-minutes.", "A calculation may also rest on runs that weren't added for it."]}}